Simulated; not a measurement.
{"formula": "Ba2Eu2Sb2O", "space_group": "I4/mmm", "property": "magnetic ground state among collinear orders", "method": {"name": "r²SCAN+rVV10", "program": "dft", "known_error": "On compounds whose moments are Eu's in our tests, it told rightly whether a magnet has a net moment or is an antiferromagnet in 40 of 65, gave a net moment to 25 of the 51 antiferromagnets, and gave moments to all 6 that have no magnetic order. Its competing phases and elements may have used any of our builds. Put on one zero, their energies agreed within 0.13 meV per atom in nine of ten, but about one magnetic run in fifty ended in another state."}, "notes": ["The moments are spins alone, and a site's is that within a sphere whose radius is about 0.4 of its atom's shortest bond.", "The values with spin–orbit coupling rest on a further run, with no atom moved and the spins started along c. All the others leave it out.", "The polarisation is averaged over about 0.1 eV.", "r²SCAN can make the volume of a compound of divalent Eu 5% too small."], "caution": "Some of these results are doubtful; see the notes after them.", "structure": {"cell": {"a": 4.983, "c": 17.763}, "sites": [["Ba", "4e", 0, 0, 0.1677], ["Eu", "4c", 0, 0.5, 0], ["Sb", "4e", 0, 0, 0.3709], ["O", "2a", 0, 0, 0]], "relaxed_in": "r²SCAN+rVV10", "starting_structure": "a calculated one, made by putting other elements into a structure from the Materials Project or the Crystallography Open Database and relaxing it with the learned potential PET-OMat"}, "values": {"magnetic_order": "ferromagnetic", "kind_of_order_is_decided_in_this_method": false, "net_moment_μB_per_formula_unit": 13.98, "magnetisation_T": 0.74, "site_moments_μB": {"Eu": 6.67, "Sb": -0.06, "O": -0.08}, "spin_polarisation_at_fermi_level_percent": 69, "with_spin_orbit": {"sizes_of_spin_moments_μB": {"Eu": 6.63}, "net_spin_moment_μB_per_formula_unit": 13.93}, "without_it_on_the_same_k_points": {"sizes_of_spin_moments_μB": {"Eu": 6.67}, "net_spin_moment_μB_per_formula_unit": 13.97}, "list_of_orders": [{"order": "parallel spins", "energy_meV_per_magnetic_atom": 0}, {"order": "spins opposed in none of the Eu–Eu pairs at 3.52 Å, none at 4.98 Å and all at 8.88 Å", "energy_meV_per_magnetic_atom": 0.2}, {"order": "spins opposed in 1/4 of the Eu–Eu pairs at 3.52 Å, half at 4.98 Å and none at 8.88 Å", "energy_meV_per_magnetic_atom": 18.3}, {"order": "spins opposed in half of the Eu–Eu pairs at 3.52 Å, half at 4.98 Å and half at 8.88 Å", "energy_meV_per_magnetic_atom": 29}, {"order": "spins opposed in half of the Eu–Eu pairs at 3.52 Å, all at 4.98 Å and none at 8.88 Å", "energy_meV_per_magnetic_atom": 30}]}, "ground_state": {"method": "r²SCAN+rVV10", "program": "dft", "energy_above_hull_meV_per_atom": 0}, "notes_on_the_results": {"notes": ["By their coarse meshes of k-points, the list's energies can be several meV off.", "The magnetic order is undecided, since the lowest states are too close to rank with confidence. One of them has opposed spins and no net moment, and the values are for another. The pairs that O bridges at over 140° are Eu–O–Eu at 4.98 Å (180°).", "This is the lowest state found from nine collinear starts. The list's distances and energies, per Eu, are from rougher runs with fewer k-points, on the structure relaxed from parallel spins. With the full k-points, and relaxed only where that promised a gain, the best other state lies 0.1 meV per Eu higher. The list leaves out further states, from +30 up.", "It isn't a half-metal: the minority spin has a gap of 0.79 eV, but the Fermi level lies 0.28 eV above it. r²SCAN puts europium's filled 4f states too high, which often closes a gap, and then makes its magnetic order and spin polarisation unreliable. In that functional the crystal's electrons nearly fill whole bands, so the real one may well be a semiconductor.", "Spin–orbit coupling takes the ground state's density of states at the Fermi level from 0.10 to 0.76 per eV per atom. So large a change may come from a sharp peak, and is then unreliable.", "r²SCAN+rVV10 can choose the wrong magnetic order in a metal."]}}